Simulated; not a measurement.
{"formula": "K3NaZn2Sn2", "space_group": "Pm", "property": "band gap", "method": {"name": "HSE06, without phonons or spin–orbit coupling, but for the values that name the coupling", "program": "dft", "known_error": "In our tests on 27 semiconductors to which it gave under 1 eV, HSE06 missed the measured gap by 0.2 eV on average."}, "notes": ["HSE06's band edges were sought on its k-mesh, at points where the ground state's bands lie at or near their edges, and where its own levels pointed to a narrower gap. So a place that symmetry doesn't fix is usually taken from those bands, and is only rough.", "The change that spin–orbit coupling makes to the gap is from HSE06 made self-consistent with it.", "Coordinates of k are in the reciprocal axes of the conventional cell."], "values": {"band_gap_eV": 0.46, "gap_type": "indirect", "valence_top_at": "zone-boundary point k = (0.5, 0, −0.5)", "conduction_bottom_at": "near k = (0.09, 0, 0.06)", "least_direct_gap_eV": 0.82, "least_direct_gap_at": "near k = (0.35, 0, −0.56)", "band_gap_with_spin_orbit_eV": 0.46, "least_direct_gap_with_spin_orbit_eV": 0.82}, "structure": {"cell": {"a": 6.477, "b": 6.103, "c": 6.967, "beta": 104.71}, "sites": [["K", "1a", 0, 0, 0], ["K", "1a", 0.3664, 0, 0.6759], ["K", "1b", 0.0906, 0.5, 0.3643], ["Na", "1b", 0.7366, 0.5, 0.6912], ["Zn", "2c", 0.5476, 0.2452, 0.1957], ["Sn", "1a", 0.8012, 0, 0.454], ["Sn", "1b", 0.325, 0.5, 0.9241]], "relaxed_in": "r²SCAN", "starting_structure": "a calculated one from the Open Quantum Materials Database"}, "ground_state": {"method": "r²SCAN", "program": "dft", "energy_above_hull_meV_per_atom": 21, "band_gap_eV": 0.31, "band_gap_with_spin_orbit_eV": 0.31, "magnetic_order": "none"}, "run_times": {"this_property": ["HSE06 single point with band energies, 2 runs (8 atoms): 16 s (18 k-points, bands at 3 k-points) and 50 s (64 k-points, bands at 2 k-points) on 16 vCPUs (Intel Xeon).", "HSE06+SOC single point with band energies (8 atoms, 18 k-points, bands at 3 k-points): 2.4 min on 16 vCPUs (Intel Xeon).", "Together these used 56 vCPU-minutes."]}}